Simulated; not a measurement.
{"formula": "Ca2AlSi2", "space_group": "Immm", "property": "relaxed structure and formation energy", "method": {"name": "r²SCAN", "program": "dft", "known_error": "On alloys and other crystals with few anions or none in our tests, it missed measured formation enthalpies by 0.05 eV per atom and volumes by 1.5% on average. Its competing phases and elements may have used any of our builds. Put on one zero, their energies agreed within 0.13 meV per atom in nine of ten, but about one magnetic run in fifty ended in another state."}, "notes": ["A learned potential took the relaxation's first steps, and DFT finished it. No distortion of lower symmetry was looked for, except any that an order of spins or orbitals brings, so the crystal may be unstable against one.", "The hull is built from a list of measured and predicted phases of these elements, in the same method. Most of those were relaxed by a learned potential and then loosely by DFT, which in a few left the potential's cell as it was.", "The states at the Fermi level are averaged over about 0.1 eV.", "The formation energy is relative to fcc Ca, fcc Al and diamond Si."], "values": {"formation_energy_eV_per_atom": -0.437, "energy_above_hull_meV_per_atom": 74, "cohesive_energy_eV_per_atom": 3.86, "band_gap_eV": 0.0, "states_at_fermi_level_per_eV_per_atom": 0.36, "unenhanced_sommerfeld_coefficient_mJ_per_K2_per_mol_of_atoms": 0.84, "density_g_per_cm3": 2.5, "volume_Å3_per_atom": 21.68, "magnetic_order": "none", "dimensions_of_bonding": 3, "is_polar": false, "nearest_neighbours_Å": {"Si–Si": 2.43, "Al–Si": 2.63, "Ca–Si": 3.08}, "neighbours": {"Ca": "6 Si (4 at 3.08 and 2 at 3.14 Å), 4 Al (2 at 3.38 and 2 at 3.45 Å) and 4 Ca at 3.60 Å", "Al": "4 Si at 2.63 Å and 8 Ca (4 at 3.38 and 4 at 3.45 Å)", "Si": "1 Si at 2.43 Å, 2 Al at 2.63 Å and 6 Ca (4 at 3.08 and 2 at 3.14 Å)"}, "lowest_mixture_of_other_formulas": [{"formula": "CaAlSi", "space_group": "P-6m2", "share_of_atoms": 0.6, "formation_energy_eV_per_atom": -0.445, "structure_is_from": "the Materials Project"}, {"formula": "CaSi", "space_group": "Cmcm", "share_of_atoms": 0.4, "formation_energy_eV_per_atom": -0.609, "structure_is_from": "the Materials Project"}], "energy_above_that_mixture_meV_per_atom": 74}, "structure": {"cell": {"a": 4.117, "b": 5.706, "c": 9.23}, "sites": [["Ca", "4i", 0, 0, 0.2903], ["Al", "2b", 0, 0.5, 0.5], ["Si", "4g", 0, 0.2874, 0]], "relaxed_in": "r²SCAN", "before_relaxation": {"source": "a calculated one from the Alexandria database", "space_group": "Immm", "cell": {"a": 4.131, "b": 5.709, "c": 9.242}, "sites": [["Ca", "4i", 0, 0, 0.2903], ["Al", "2b", 0, 0.5, 0.5], ["Si", "4g", 0, 0.2842, 0]]}}, "notes_on_the_results": {"notes": ["Another structure of this formula, one from Alexandria in space group P4/mbm, lies 19 meV per atom below the crystal. That structure has a formation energy of −0.456 eV per atom and 21.6 Å³ per atom, and is listed with 10 atoms in its primitive cell. On its own mesh of k-points, that structure's gap is zero in r²SCAN.", "No lower state came from starting with parallel or opposed spins. The first, coarse run had moments, which died in the relaxation."]}, "run_times": {"relaxation_and_ground_state": ["The learned potential PET-MAD, first guess at the structure, which DFT may not use (5 atoms): 12 s on 4 vCPUs (AMD EPYC).", "r²SCAN single point, 9 runs: from 5 s (5 atoms, 96 k-points, spin-polarised) to 30 s (10 atoms, 150 k-points, spin-polarised, light settings) on 4 vCPUs, summing to 2.2 min.", "r²SCAN single point, 2 runs (10 atoms, 180 k-points, spin-polarised, light settings): 8 to 9 s each on 16 vCPUs (Intel Xeon).", "r²SCAN relaxation, 2 runs (5 atoms, 5 steps): 8 s (864 k-points) and 10 s (432 k-points, spin-polarised) on 16 vCPUs (Intel Xeon).", "r²SCAN single point with band energies (5 atoms, 480 k-points, bands at 313 k-points): 7 s on 4 vCPUs (AMD EPYC).", "Together these used 20 vCPU-minutes."]}}